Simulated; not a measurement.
{"formula": "Pt2Zn", "space_group": "P2/m", "property": "relaxed structure and formation energy", "method": {"name": "r²SCAN", "program": "our DFT code", "known_error": "On alloys and other crystals with few anions or none in our tests, it missed measured formation enthalpies by 0.05 eV per atom and volumes by 1.5% on average. Its competing phases and elements may have used any of our builds. Put on one zero, their energies agreed within 0.13 meV per atom in nine of ten, but about one magnetic run in fifty ended in another state."}, "notes": ["A learned potential took the relaxation's first steps, and DFT finished it. No distortion of lower symmetry was looked for, except any that an order of spins or orbitals brings, so the crystal may be unstable against one.", "The values with spin–orbit coupling rest on a further run, with no atom moved. All the others leave it out. In our tests on six compounds, our DFT code and VASP differed by 0.01 eV per atom on average in the coupling's effect on the formation energy.", "The hull is built from a list of measured and predicted phases of these elements, in the same method. Most of those were relaxed by a learned potential and then loosely by DFT, which in a few left the potential's cell as it was.", "In our tests the cohesive energies of 22 transition metals missed by 0.4 eV per atom on average, and a compound carries its elements' errors in proportion.", "The states at the Fermi level are averaged over about 0.1 eV.", "A label such as Pt1 counts that element's sites, in the structure's order.", "The formation energy is relative to fcc Pt and hcp Zn."], "caution": "Some of these results are doubtful; see the notes after them.", "structure": {"cell": {"a": 4.654, "b": 2.807, "c": 6.715, "beta": 94.7}, "sites": [["Pt", "1a", 0, 0, 0], ["Pt", "1e", 0.5, 0.5, 0], ["Pt", "2m", 0.294, 0, 0.6501], ["Zn", "2n", 0.1981, 0.5, 0.3247]], "relaxed_in": "r²SCAN", "before_relaxation": {"source": "a calculated one from the Open Quantum Materials Database", "space_group": "P2/m", "cell": {"a": 4.688, "b": 2.834, "c": 6.783, "beta": 95.25}, "sites": [["Pt", "1a", 0, 0, 0], ["Pt", "1e", 0.5, 0.5, 0], ["Pt", "2m", 0.2859, 0, 0.6509], ["Zn", "2n", 0.2088, 0.5, 0.3241]]}}, "values": {"formation_energy_eV_per_atom": -0.454, "energy_above_hull_meV_per_atom": 0, "cohesive_energy_eV_per_atom": 4.73, "band_gap_eV": 0.0, "states_at_fermi_level_per_eV_per_atom": 0.48, "unenhanced_sommerfeld_coefficient_mJ_per_K2_per_mol_of_atoms": 1.12, "density_g_per_cm3": 17.31, "volume_Å3_per_atom": 14.57, "magnetic_order": "none", "formation_energy_with_spin_orbit_eV_per_atom": -0.427, "band_gap_with_spin_orbit_eV": 0.0, "states_at_fermi_level_with_spin_orbit_per_eV_per_atom": 0.47, "dimensions_of_bonding": 3, "is_polar": false, "nearest_neighbours_Å": {"Pt–Zn": 2.6}, "neighbours": {"Pt1": "4 Zn at 2.69 Å and 8 Pt (4 at 2.72 and 4 at 2.81 Å) [cuboctahedron]", "Pt2": "2 Zn at 2.69 Å and 10 Pt (4 at 2.72, 2 at 2.81 and 4 at 2.84 Å) [cuboctahedron]", "Pt3": "6 Zn (2 at 2.60, 2 at 2.70 and 2 at 2.74 Å) and 6 Pt (3 at 2.81, 2 at 2.84 and 1 at 2.89 Å)", "Zn": "9 Pt at 2.60 to 2.74 Å and 2 Zn at 2.81 Å"}, "lowest_mixture_of_other_formulas": [{"formula": "Pt3Zn", "space_group": "Pm-3m", "share_of_atoms": 0.667, "formation_energy_eV_per_atom": -0.364, "structure_is_from": "the Materials Project"}, {"formula": "PtZn", "space_group": "P4/mmm", "share_of_atoms": 0.333, "formation_energy_eV_per_atom": -0.632, "structure_is_from": "the Materials Project"}], "energy_above_that_mixture_meV_per_atom": 0}, "notes_on_the_results": {"notes": ["Another structure of this formula, one built by analogy with a form of Pd₂Zn, in space group Pnma, lies 5 meV per atom above the crystal, which counts as a tie, and has nearly the same volume.", "No lower state came from starting with parallel or opposed spins."]}, "run_times": {"relaxation_and_ground_state": ["The learned potential PET-MAD, first guess at the structure, which DFT may not use (6 atoms): 15 s on 4 vCPUs (AMD EPYC).", "Our DFT code, r²SCAN single point, 10 runs (6 atoms): from 9 s (400 k-points, light settings) to 21 s (972 k-points) on 4 vCPUs (AMD EPYC), summing to 2.2 min.", "Our DFT code, r²SCAN single point, 4 runs (12 atoms, spin-polarised, light settings): from 8 s (180 k-points) to 18 s (192 k-points) on 16 vCPUs (AMD EPYC), summing to 51 s.", "Our DFT code, r²SCAN relaxation (6 atoms, 440 k-points, 6 steps): 8 s on 16 vCPUs (AMD EPYC).", "Our DFT code, r²SCAN single point with band energies (6 atoms, 490 k-points, bands at 638 k-points): 9 s on 16 vCPUs (AMD EPYC).", "Our DFT code, r²SCAN single point with density of states (6 atoms, 252 k-points, 2,016-point k-mesh for the density of states): 9 s on 16 vCPUs (AMD EPYC).", "Our DFT code, r²SCAN+SOC single point with density of states (6 atoms, 252 k-points, 2,016-point k-mesh for the density of states): 24 s on 16 vCPUs (AMD EPYC).", "Together these used 37 vCPU-minutes."]}}